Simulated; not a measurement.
{"formula": "PbMgIn2I6", "space_group": "R3", "property": "relaxed structure and formation energy", "method": {"name": "r²SCAN+rVV10", "program": "dft"}, "notes": ["A learned potential took the relaxation's first steps, and DFT finished it. No distortion of lower symmetry was looked for, except any that an order of spins or orbitals brings, so the crystal may be unstable against one.", "The values with spin–orbit coupling rest on a further run, with no atom moved. All the others leave it out. In our tests on four compounds of Pb, formation energies lay 0.12 eV per atom below measured enthalpies on average without the coupling, and 0.03 below with it.", "The hull is built from a list of measured and predicted phases of these elements, in the same method. Most of those were relaxed by a learned potential and then loosely by DFT, which in a few left the potential's cell as it was.", "Without spin–orbit coupling, which lowers free atoms of Tl, Pb, Bi and Po, the cohesive energy is too high.", "A label such as In1 counts that element's sites, in the structure's order.", "Our list of phases has no other structure of this formula, so none was compared.", "Without spin–orbit coupling, the gap in r²SCAN+rVV10 of a halide of Tl or Pb is typically about 10% too narrow.", "With spin–orbit coupling a gap in r²SCAN+rVV10 is usually too narrow, so it needn't be nearer the real one than the gap without."], "values": {"formation_energy_eV_per_atom": -0.716, "energy_above_hull_meV_per_atom": 79, "cohesive_energy_eV_per_atom": 2.61, "band_gap_eV": 2.38, "gap_is_direct": false, "least_direct_gap_eV": 2.47, "density_g_per_cm3": 4.97, "volume_Å3_per_atom": 40.81, "magnetic_order": "none", "formation_energy_with_spin_orbit_eV_per_atom": -0.678, "band_gap_with_spin_orbit_eV": 1.97, "least_direct_gap_with_spin_orbit_eV": 2.03, "dimensions_of_bonding": 3, "is_polar": true, "nearest_neighbours_Å": {"Mg–I": 2.9, "Pb–I": 3.17, "In–I": 3.46}, "neighbours": {"Pb": "6 I (3 at 3.17 and 3 at 3.23 Å) [PbI₆ octahedron, angles 87 to 97°]", "Mg": "6 I (3 at 2.90 and 3 at 2.95 Å) [MgI₆ octahedron, angles 88 to 94°]", "In1": "6 I (3 at 3.48 and 3 at 3.49 Å)", "In2": "6 I (3 at 3.46 and 3 at 3.52 Å)", "I1": "1 Mg at 2.90 Å, 1 Pb at 3.23 Å and 2 In at 3.49 and 3.52 Å", "I2": "1 Mg at 2.95 Å, 1 Pb at 3.17 Å and 2 In at 3.46 and 3.48 Å"}, "lowest_mixture_of_other_formulas": [{"formula": "InI", "space_group": "Cmcm", "share_of_atoms": 0.4, "formation_energy_eV_per_atom": -0.522, "structure_is_from": "the Materials Project"}, {"formula": "MgI2", "space_group": "P-3m1", "share_of_atoms": 0.3, "formation_energy_eV_per_atom": -1.223, "structure_is_from": "the Materials Project"}, {"formula": "PbI2", "space_group": "P6_3mc", "share_of_atoms": 0.3, "formation_energy_eV_per_atom": -0.732, "structure_is_from": "the Materials Project"}], "energy_above_that_mixture_meV_per_atom": 79}, "structure": {"cell": {"a": 8.32, "c": 20.424}, "sites": [["Pb", "3a", 0, 0, 0], ["Mg", "3a", 0, 0, 0.4982], ["In", "3a", 0, 0, 0.2863], ["In", "3a", 0, 0, 0.7916], ["I", "9b", 0.0117, 0.4095, 0.2405], ["I", "9b", 0.0795, 0.7181, 0.0782]], "relaxed_in": "r²SCAN+rVV10", "before_relaxation": {"source": "a calculated one from the Alexandria database", "space_group": "R3", "cell": {"a": 8.361, "c": 21.3}, "sites": [["Pb", "3a", 0, 0, 0], ["Mg", "3a", 0, 0, 0.4987], ["In", "3a", 0, 0, 0.2935], ["In", "3a", 0, 0, 0.7975], ["I", "9b", 0.01, 0.407, 0.2388], ["I", "9b", 0.0778, 0.7185, 0.0795]]}}, "notes_on_the_results": {"notes": ["Through its 6 I, Pb shares a face with 1 In, edges with 3 In, and corners with 6 Mg and 3 In. Through its 6 I, Mg shares a face with 1 In, edges with 3 In, and corners with 6 Pb and 3 In. Through its 6 I, In1 shares a face with 1 Mg, edges with 3 Pb, and corners with 3 Mg and 6 In (In–I–In 112 to 118°). Through its 6 I, In2 shares a face with 1 Pb, edges with 3 Mg, and corners with 3 Pb and 6 In (In–I–In 112 to 118°).", "The formation energy is relative to fcc Pb, hcp Mg, fcc In and solid I₂.", "No moments survive from a start with parallel spins.", "The band gap is indirect, from a point near k = (0, 0, 1.27) to the zone-boundary point k = (0.5, 0, 0.5). The least direct gap lies at the zone-boundary point k = (0.5, 0, 0.5). Here k is in the reciprocal axes of the conventional cell."], "on_the_method": {"known_error": "On compounds with a large volume per atom in our tests, it missed measured formation enthalpies by 0.06 eV per atom and volumes by 1.7% on average. Its competing phases and elements may have used any of our builds. Put on one zero, their energies agreed within 0.13 meV per atom in nine of ten, but about one magnetic run in fifty ended in another state."}}, "run_times": {"relaxation_and_ground_state": ["The learned potential PET-MAD, first guess at the structure, which DFT may not use (10 atoms): 18 s on 4 vCPUs (AMD EPYC).", "r²SCAN+rVV10 single point, 2 runs (10 atoms): 13 s (16 k-points) and 21 s (3×3×3 k-mesh, spin-polarised) on 4 vCPUs (Intel Xeon).", "r²SCAN+rVV10 relaxation, 2 runs (10 atoms): 9 s (98 k-points, 2 steps) and 15 s (3×3×3 k-mesh, 7 steps) on 16 vCPUs (Intel Xeon).", "r²SCAN+rVV10 single point with band energies, 2 runs (10 atoms, 3×3×3 k-mesh): 13 s (bands at 44 k-points) and 17 s (bands at 33 k-points) on 16 vCPUs (Intel Xeon).", "r²SCAN+rVV10 single point with band energies (10 atoms, 3×3×3 k-mesh, bands at 7 k-points): 19 s on 4 vCPUs (Intel Xeon).", "r²SCAN+rVV10+SOC single point with band energies, 2 runs (10 atoms, 16 k-points): 12 s (bands at 10 k-points) and 22 s (with a search for the band edges over many further k-points) on 16 vCPUs.", "Together these used 28 vCPU-minutes."]}}